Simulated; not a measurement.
{"formula": "Ba3Tm2O5Cl2", "space_group": "I4/mmm", "property": "large polarons", "method": {"name": "r²SCAN, by Fröhlich's model and Feynman's solution of it, from the band masses, the Born charges and the vibrations at Γ", "program": "our DFT code", "known_error": "In our tests on six simple semiconductors and halides, the electrons' coupling lay within 20% of the value that follows from measurements in five (listed by Devreese, arXiv:cond-mat/0004497) and was half of it in CuCl (whose measured phonon we took from memory), and holes, edges of d or f bands and compounds of Pb, Bi or Po weren't tested; none of those tests used our PAW files with 4f in the core."}, "notes": ["With 4f held in the core, the band edges are those of the other electrons, and the real crystal may have a 4f level between them.", "Masses are in electron masses, at the polar phonons' energy from each band edge, and α is the Fröhlich coupling. The model leaves out short-range forces, which can trap a carrier whatever its α.", "Here k is in the reciprocal vectors of the cell that is given.", "The remaining notes are on the crystal's structure and ground state.", "Tm is calculated as trivalent, with its 4f electrons held in the core, so their moment and levels are left out. Its PAW file is pslibrary's, regenerated with an added f projector that was set by agreement with VASP.", "Tm's empty 4f level may really lie below the conduction band, and narrow the gap.", "The gap in r²SCAN is usually too narrow, unless a real 4f level lies inside it."], "caution": "Some of these results are doubtful; see the notes after them.", "structure": {"cell": {"a": 4.365, "c": 24.783}, "sites": [["Ba", "2a", 0, 0, 0], ["Ba", "4e", 0, 0, 0.1609], ["Tm", "4e", 0, 0, 0.4159], ["O", "2b", 0, 0, 0.5], ["O", "8g", 0, 0.5, 0.0949], ["Cl", "4e", 0, 0, 0.2958]], "relaxed_in": "r²SCAN", "starting_structure": "a calculated one from the Open Quantum Materials Database"}, "values": {"electron_frohlich_coupling": null, "electron_polaron_binding_meV": null, "electron_polaron_mass_m_e": null, "hole_frohlich_coupling": null, "hole_polaron_binding_meV": null, "hole_polaron_mass_m_e": null, "mean_longitudinal_polar_phonon_meV": null}, "ground_state": {"method": "r²SCAN", "program": "our DFT code", "energy_above_hull_meV_per_atom": 0, "magnetic_order_without_4f_moments": "none"}, "notes_on_the_results": {"notes": ["A polar vibration is so soft that the coupling depends on small errors in the forces. The lowest polar one lies at 18 cm⁻¹, and its kinetic energy is 85% Ba and 11% O. Adding (2.5 meV)² to the square of each vibration's energy changes the coupling by more than our limit of 8%.", "ε∞ is 3.62 and ε₀ is too large to be sure of, and 1/ε∞ − 1/ε₀, as a mean over directions, is 0.263. The longitudinal polar modes that screen most lie between 6 and 68 meV. One mean stands for them only roughly. Of all this, only ε∞ counts as a value.", "Electrons, at the zone-boundary point k = (0, 0, 1): the conductivity mass is 0.56, and α uses ⟨√m⟩² = 0.57. Summed over the polar modes, α is 4.75, and with a mean phonon of 29 meV the length √(ħ/2mω) is 15.2 Å. The polaron is bound by 148 meV, and its mass is 2.0. None of these numbers for the electrons counts as a value, since they rest on that soft vibration.", "Holes, at Γ: the conductivity mass is 1.5, and α uses ⟨√m⟩² = 1.7, over 4 bands. Summed over the polar modes, α is 8.26, and with a mean phonon of 29 meV the length √(ħ/2mω) is 8.7 Å. The polaron is bound by 291 meV, and its mass is 470. With the band's anisotropy, the coupling is taken to add to the polaron's mass as α = 12.21 would in a round band. The bands' mixing, which is left out, would make the polaron heavier. By direction and band, the masses run from about 0.41 to 49 or more, so one mass stands for them only roughly. The polaron's binding and mass are unsure, since so strongly coupled a carrier may well trap itself and hop, which a large polaron's model doesn't describe. At 1.03 Å⁻¹ from this edge the band is still within 0.03 eV of it, where even the heaviest fitted mass would put it 0.08 eV away. So the band is flatter along that way than the model takes it to be, or has another valley there, and these carriers' values are rough. None of these numbers for the holes counts as a value, since they rest on that soft vibration.", "The lowest vibration at Γ, at 18 cm⁻¹, is too near zero to tell whether the crystal would distort."]}, "run_times": {"this_property": ["Our DFT code, r²SCAN DFPT Γ-point phonons, permittivity and Born charges with their ground state (12 atoms, 49 k-points, 128-point k-mesh for the field's response in a reduced basis, 320-point k-mesh for the sum of the electric susceptibility): 3.0 min on 16 vCPUs (AMD EPYC).", "Our DFT code, r²SCAN single point with band energies, 5 runs (12 atoms, 49 k-points): from 10 s (bands at 16 k-points) to 16 s (bands at 49 k-points) on 4 vCPUs (AMD EPYC), summing to 66 s.", "Together these used 53 vCPU-minutes."]}}